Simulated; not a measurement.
{"formula": "Cu2ZnGa", "space_group": "Pmmn", "property": "Bader charges", "method": {"name": "r²SCAN, with Bader's analysis of the density", "program": "our DFT code", "known_error": "In our tests on over 100 crystals, our DFT code's and VASP's mean charges of an element differed by 0.01 e in the median, and by about 0.3 e at most, in perchlorates, where our DFT code's match a calculation with all the electrons."}, "notes": ["A Bader charge is not an oxidation state: in a salt it's usually smaller, and in an alloy it also counts how the atoms share the space.", "Our own script averages the atoms' charges, and gives any maximum of the density on a bond between two like atoms of a non-metal or metalloid to those atoms.", "Electrons between the atoms, as in an electride, count as an atom's unless the density has a maximum there."], "values": {"mean_charges_e": {"Cu": -0.14, "Zn": 0.19, "Ga": 0.1}, "mean_basin_volumes_Å3": {"Cu": 12.5, "Zn": 12.3, "Ga": 13.8}}, "structure": {"origin_choice": 2, "cell": {"a": 4.203, "b": 5.388, "c": 4.52}, "sites": [["Cu", "4e", 0.25, 0.0007, 0.1738], ["Zn", "2a", 0.25, 0.25, 0.6834], ["Ga", "2b", 0.25, 0.75, 0.6873]], "relaxed_in": "r²SCAN", "starting_structure": "a calculated one from the Alexandria database"}, "ground_state": {"method": "r²SCAN", "program": "our DFT code", "energy_above_hull_meV_per_atom": 23, "magnetic_order": "none"}, "run_times": {"this_property": ["Our DFT code, r²SCAN single point with Bader charges (8 atoms, 864 k-points): 46 s on 4 vCPUs (AMD EPYC)."]}}